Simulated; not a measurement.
{"formula": "LiBa2Si3", "space_group": "Fddd", "property": "band gap", "method": {"name": "HSE06, without phonons or spin–orbit coupling, but for the values that name the coupling", "program": "dft"}, "notes": ["HSE06's band edges were sought on its k-mesh, at points where the ground state's bands lie at or near their edges, and where its own levels pointed to a narrower gap. So a place that symmetry doesn't fix is usually taken from those bands, and is only rough.", "The change that spin–orbit coupling makes to the gap is from HSE06 made self-consistent with it.", "Coordinates of k are in the reciprocal axes of the conventional cell."], "caution": "The crystal's structure or ground state is in some doubt; see the notes after the results.", "values": {"band_gap_eV": 0.34, "gap_type": "indirect, but nearly direct", "valence_top_at": "Γ", "conduction_bottom_at": "near k = (0, 0, 0.67)", "least_direct_gap_eV": 0.36, "least_direct_gap_at": "near k = (0, 0, 0.26)", "band_gap_with_spin_orbit_eV": 0.34, "least_direct_gap_with_spin_orbit_eV": 0.36}, "structure": {"origin_choice": 2, "cell": {"a": 8.743, "b": 15.2, "c": 19.535}, "sites": [["Li", "16f", 0.125, 0.2926, 0.125], ["Ba", "16g", 0.125, 0.125, 0.0007], ["Ba", "16g", 0.125, 0.125, 0.4997], ["Si", "16f", 0.125, 0.4677, 0.125], ["Si", "32h", 0.1112, 0.2966, 0.8788]], "relaxed_in": "r²SCAN", "starting_structure": "a calculated one from the Materials Project"}, "ground_state": {"method": "r²SCAN", "program": "dft", "energy_above_hull_meV_per_atom": 0, "band_gap_eV": 0.22, "magnetic_order": "none"}, "notes_on_the_results": {"notes": ["At their nearest, the two edges' k-points lie 0.21 Å⁻¹ apart.", "The remaining notes are on the crystal's structure and ground state.", "Learned potentials relaxed some other structures of this formula and put them higher, and DFT didn't calculate them, so one may still be lower."], "on_the_method": {"known_error": "In our tests on 27 semiconductors to which it gave under 1 eV, HSE06 missed the measured gap by 0.2 eV on average."}}, "run_times": {"this_property": ["HSE06 single point with band energies, 3 runs (24 atoms, 3×3×3 k-mesh): from 36 s (bands at 6 k-points) to 41 s (bands at 8 k-points) on 32 vCPUs (AMD EPYC), summing to 1.9 min.", "HSE06 single point with band energies, 3 runs (24 atoms, 9 k-points): from 32 s (bands at 5 k-points) to 42 s (bands at 7 k-points) on 16 vCPUs (AMD EPYC), summing to 1.8 min.", "r²SCAN+SOC single point with band energies (24 atoms, 3×3×3 k-mesh, with a search for the band edges over many further k-points): 19 s on 16 vCPUs (AMD EPYC).", "HSE06+SOC single point with band energies, 3 runs (24 atoms, 9 k-points): from 90 s (bands at 2 k-points) to 2.8 min (bands at 6 k-points) on 32 vCPUs (AMD EPYC), summing to 6.6 min.", "Together these used 5.1 vCPU-hours."]}}